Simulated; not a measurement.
{"film": "amorphous In–Ga–Zn oxide (In:Ga:Zn = 5:1:3)", "defect": "none", "method": "Plane-wave PAW DFT in VASP 6.6.1, with the potentials In_d, Ga_d_GW, Zn, O and H, at 450 eV, in a periodic amorphous cell of about 72 metal atoms, made self-consistent at the one k-point (¼, ¼, ¼). Each run begins with a rough one in PBEsol, which in a charged cell gives a BRMIX warning, as it starts from neutral atoms. Every run is a single point at a structure that r²SCAN relaxed in our DFT code, in a cell that a learned potential had quenched. The O K edge is the absorption of X-rays by one O's 1s electron, in the dipole approximation, as the mean of three polarisations. The cell is made self-consistent, without spin, with a whole 1s electron or half of one taken from that O and from the cell, in the meta-GGA r²SCAN or LAK. With that density held, the empty levels are found at four special k-points. A line's energy is its level, plus the cost in total energy of the whole hole in the same functional, plus one constant for each method, which puts crystalline ZnO's highest peak at 537.6 eV, the median of seven published spectra, which span 1.1 eV. Lines are Gaussians, 1 eV wide at half height, and there are no vibrations or excitations of a second electron. Everything is for 528 to 548 eV. The edge is where the cross-section first reaches 0.25 Mb, the mean energy is weighted by it, and a peak is a maximum that stands out by 3% of the highest. An initial-state shift is the depth of r²SCAN's 1s level with no hole, less the mean in the perfect cell. The O were drawn at random. In, Ga and Zn count as bonded to O within 2.65, 2.35 and 2.5 Å, and to H within 2.45, 2.2 and 2.25, and H to O within 1.3.", "film's_making": "The film is modelled by 6 cubic, periodic and stoichiometric cells of 168 atoms, with no surface and no hydrogen of their own. A learned potential cooled each from a melt, at 10 K/ps from 1,900 to 700 K, at no pressure. 2 more of this film's cells were dropped for beginning to crystallise. r²SCAN relaxed the cells to zero pressure, though a cube keeps a shear stress of about 1 GPa, and aged them: it put a vacancy (neutral, and +2) or a proton at each O, or a hydride beside each metal atom, relaxed, undid that and relaxed again, and kept any form that was over 0.04 eV lower with no O–O or metal–metal bond. A wider search can still find lower ones. A sputtered or ALD film isn't made so, and its structure may differ.", "known_errors": "At three sites in r²SCAN with a whole hole, a 3×3×3 mesh in place of the four k-points changed the cross-section by 1% on average, and moved the edge and peaks by at most 0.1 eV, though a faint peak can come or go. No larger cell was tried, and no second code has repeated a spectrum.", "lab_check": "Six measured peaks of crystalline β-Ga₂O₃, In₂O₃ and Mg(OH)₂ were compared with our nearest ones. On the scale that we had fixed beforehand, from the highest peaks of ZnO and MgO, r²SCAN's with a whole hole were 1.0 eV off on average, or 30% of the peaks' spacing, which misses our bar of 15%. That matched different peaks of MgO, so after seeing the spectra we set the scale here on ZnO alone. On it the miss is 0.5 eV (15%) with a whole hole in either functional, which is no fresh test. Half a hole does as well on the oxides, but gives no separate first peak in the hydroxide. The heights weren't checked, and we found no measured spectrum of a film like these or of a defect.", "summary_of": "O K edges", "density_g/cm³": 6.31, "cells": 6, "the edge of an O drawn at random, in eV": {"values": 48, "mean": {"r²SCAN, whole hole": 531.77, "r²SCAN, half a hole": 531.65, "LAK, whole hole": 531.72}, "standard_deviation": {"r²SCAN, whole hole": 0.45, "r²SCAN, half a hole": 0.5, "LAK, whole hole": 0.45}, "least": {"r²SCAN, whole hole": 530.94, "r²SCAN, half a hole": 530.79, "LAK, whole hole": 530.94}, "most": {"r²SCAN, whole hole": 533.12, "r²SCAN, half a hole": 533.13, "LAK, whole hole": 533.01}, "mean_by_the_atom's_neighbours,_or_for_a_hydroxyl's_H_by_its_O's": {"In2Ga (6 values)": {"r²SCAN, whole hole": 531.94, "r²SCAN, half a hole": 531.88, "LAK, whole hole": 531.9}, "In2GaZn (3 values)": {"r²SCAN, whole hole": 532.21, "r²SCAN, half a hole": 532.17, "LAK, whole hole": 532.15}, "In2Zn (5 values)": {"r²SCAN, whole hole": 531.26, "r²SCAN, half a hole": 531.15, "LAK, whole hole": 531.24}, "In2Zn2 (10 values)": {"r²SCAN, whole hole": 531.73, "r²SCAN, half a hole": 531.56, "LAK, whole hole": 531.66}, "In3 (4 values)": {"r²SCAN, whole hole": 531.27, "r²SCAN, half a hole": 531.1, "LAK, whole hole": 531.24}, "In3Zn (8 values)": {"r²SCAN, whole hole": 531.61, "r²SCAN, half a hole": 531.46, "LAK, whole hole": 531.55}, "InGaZn2 (3 values)": {"r²SCAN, whole hole": 532.12, "r²SCAN, half a hole": 532.01, "LAK, whole hole": 532.05}, "InZn3 (3 values)": {"r²SCAN, whole hole": 531.88, "r²SCAN, half a hole": 531.76, "LAK, whole hole": 531.73}}}, "the mean energy of an O drawn at random, in eV": {"values": 48, "mean": {"r²SCAN, whole hole": 538.43, "r²SCAN, half a hole": 538.63, "LAK, whole hole": 538.4}, "standard_deviation": {"r²SCAN, whole hole": 0.24, "r²SCAN, half a hole": 0.28, "LAK, whole hole": 0.24}, "least": {"r²SCAN, whole hole": 537.93, "r²SCAN, half a hole": 537.92, "LAK, whole hole": 537.92}, "most": {"r²SCAN, whole hole": 538.9, "r²SCAN, half a hole": 539.29, "LAK, whole hole": 538.84}, "mean_by_the_atom's_neighbours,_or_for_a_hydroxyl's_H_by_its_O's": {"In2Ga (6 values)": {"r²SCAN, whole hole": 538.51, "r²SCAN, half a hole": 538.76, "LAK, whole hole": 538.48}, "In2GaZn (3 values)": {"r²SCAN, whole hole": 538.38, "r²SCAN, half a hole": 538.65, "LAK, whole hole": 538.35}, "In2Zn (5 values)": {"r²SCAN, whole hole": 538.31, "r²SCAN, half a hole": 538.46, "LAK, whole hole": 538.27}, "In2Zn2 (10 values)": {"r²SCAN, whole hole": 538.47, "r²SCAN, half a hole": 538.65, "LAK, whole hole": 538.43}, "In3 (4 values)": {"r²SCAN, whole hole": 538.27, "r²SCAN, half a hole": 538.37, "LAK, whole hole": 538.27}, "In3Zn (8 values)": {"r²SCAN, whole hole": 538.32, "r²SCAN, half a hole": 538.47, "LAK, whole hole": 538.3}, "InGaZn2 (3 values)": {"r²SCAN, whole hole": 538.39, "r²SCAN, half a hole": 538.69, "LAK, whole hole": 538.37}, "InZn3 (3 values)": {"r²SCAN, whole hole": 538.49, "r²SCAN, half a hole": 538.7, "LAK, whole hole": 538.43}}}, "film's_spectrum,_as_the_mean_of_48_O": {"cross-section_in_Mb_at_every_0.5_eV_from_528_eV": {"r²SCAN, whole hole": "0.00 0.00 0.00 0.00 0.01 0.03 0.09 0.19 0.36 0.57 0.76 0.86 0.89 0.86 0.79 0.74 0.72 0.72 0.75 0.75 0.73 0.70 0.66 0.63 0.59 0.54 0.50 0.46 0.42 0.39 0.37 0.36 0.35 0.34 0.33 0.33 0.33 0.33 0.33 0.34 0.35", "r²SCAN, half a hole": "0.00 0.00 0.00 0.01 0.03 0.07 0.13 0.24 0.38 0.56 0.73 0.85 0.91 0.89 0.84 0.82 0.82 0.85 0.88 0.90 0.88 0.86 0.84 0.81 0.77 0.71 0.65 0.59 0.53 0.49 0.46 0.44 0.42 0.40 0.39 0.38 0.38 0.38 0.38 0.38 0.39", "LAK, whole hole": "0.00 0.00 0.00 0.00 0.01 0.04 0.10 0.21 0.38 0.58 0.75 0.85 0.88 0.85 0.78 0.72 0.69 0.69 0.71 0.71 0.69 0.66 0.63 0.60 0.57 0.52 0.49 0.45 0.41 0.38 0.36 0.35 0.34 0.34 0.33 0.32 0.32 0.32 0.33 0.34 0.34"}, "peaks_in_eV_(and_Mb)": {"r²SCAN, whole hole": "533.9 (0.89), 537.3 (0.75)", "r²SCAN, half a hole": "534.1 (0.91), 537.4 (0.90)", "LAK, whole hole": "533.9 (0.88), 537.2 (0.72)"}, "edge_eV": {"r²SCAN, whole hole": 531.69, "r²SCAN, half a hole": 531.56, "LAK, whole hole": 531.64}, "mean_energy_eV": {"r²SCAN, whole hole": 538.43, "r²SCAN, half a hole": 538.63, "LAK, whole hole": 538.4}}}